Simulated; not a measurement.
{"material": "amorphous B₃₉N₃₉C₂₂ at 2.855 g/cm³", "family": "covalent amorphous films", "design": {"base": "B", "second": "N", "second_percent": 39, "third": "C", "third_percent": 22, "fourth": null, "fourth_percent": 0, "packing": 79}, "nominal_atomic_percent": {"B": 39.0, "C": 22.0, "N": 39.0}, "method": "One cell of this glass, which learned potentials quenched from the melt and DFT then relaxed. One cell's values scatter about the glass's. Springs hindered gas molecules from forming while it was hot, and where there is Si they also hinder any O from bonding to C or H. The density is an input. So fast a quench leaves far more dangling bonds than a real film has, and the composition may really crystallise or unmix. VASP then calculated the cells in r²SCAN+rVV10 at one k-point, without spin. A cell counts as relaxed if no force is over 0.15 eV/Å. A learned potential proposes how the ions follow a strain or a field, and directions in which it slides are pinned. That can leave one cell's modulus a fifth too high. The moduli are Voigt's averages, an upper bound. Neighbours are counted within 0.4 Å of the sum of their covalent radii but not across four-membered rings, and their means are over the atoms other than hydrogen. The mean bond length averages each kind of bond's median, and leaves out bonds to hydrogen. The formation energy is from the elements' crystals and molecules, whose runs had their own cutoff and k-meshes, with no correction. The electrons' responses are plain r²SCAN's. The spectrum is of independent electrons on a finer mesh, with the empty bands raised by HSE06's shift. The index is at 633 nm, from ε∞ in a finite field, with that spectrum's dispersion. A defect's absorption can pull a cell's index below √ε∞.", "check_against_measurements": {"summary": "Against measurements on deposited films, at their measured densities, this method's mean error, and its root-mean-square error in a change, were: Young's modulus 15% high and 31% (9 cases, and 4 with no value); index 31% high and 76% (10 cases, and 7 with no value); dielectric constant κ 4% low and 23% (13 cases, and 1 with no value). Over amorphous materials of all sorts, they were 1% high and 2% for 50 bond lengths, and 1% high and 13% for 53 coordination numbers. The index did no better than predicting no change. No formation energy or thermal conductivity was compared.", "properties": {"Young's modulus": {"bar": "missed, with an error in a change of 31%, against a bar of 22% and 143% for predicting no change", "least_change_taken_as_resolved": "37%"}, "dielectric constant κ": {"bar": "missed, with an error in a change of 23%, against a bar of 15% and 40% for predicting no change", "least_change_taken_as_resolved": "27%"}, "mean bond length": {"bar": "missed, with an error in a change of 2.7% among films, against a bar of 2% and 22% for predicting no change", "least_change_taken_as_resolved": "4%"}, "mean coordination number": {"bar": "missed, with an error in a change of 13% (15% among films), against a bar of 10% and 69% for predicting no change", "least_change_taken_as_resolved": "17%"}}, "failed": {"refractive index": "an error in a change of 76%, against a bar of 3.5% and 18% for predicting no change"}}, "atoms_in_the_cell": {"B": 39, "C": 22, "N": 39}, "density_g_per_cm3": 2.855, "youngs_modulus_gpa": 429.37, "mean_coordination": 3.48, "mean_bond_length_angstrom": 1.511, "formation_energy_ev_per_atom": -0.457, "pressure_gpa": 3.73, "refractive_index": 2.449, "bulk_modulus_gpa": 269.566, "shear_modulus_gpa": 173.9, "electronic_dielectric_constant": 5.756, "hse06_gap_between_levels_at_gamma_ev": 1.655, "failures": ["It gave no ions' response. The learned potential, which proposes the ions' moves, kept sliding into other minima."], "structure_from_the_learned_potential": {"cubic_cell_side_angstrom": 8.949, "positions_angstrom": {"B": [[7.341, 2.045, 6.259], [0.585, 4.816, 2.948], [7.003, 5.671, 1.596], [0.225, 7.958, 6.129], [2.656, 8.911, 6.343], [3.467, 6.159, 3.6], [8.091, 0.245, 4.693], [3.062, 5.652, 8.464], [8.23, 2.535, 3.568], [4.159, 2.782, 7.205], [8.278, 1.369, 8.808], [1.81, 6.99, 2.596], [7.371, 8.718, 7.279], [2.599, 4.632, 1.706], [1.113, 5.437, 6.412], [4.174, 6.195, 1.05], [0.92, 1.584, 5.566], [2.02, 3.248, 5.793], [4.254, 2.237, 2.316], [7.815, 7.899, 0.598], [1.915, 7.584, 5.333], [3.592, 1.968, 4.854], [3.313, 3.4, 0.359], [1.743, 2.407, 3.155], [6.783, 6.94, 5.355], [8.808, 0.542, 2.295], [7.812, 3.625, 0.465], [3.477, 4.521, 5.365], [5.102, 7.952, 3.486], [6.263, 2.052, 1.698], [5.112, 0.894, 6.167], [5.527, 4.756, 3.831], [5.015, 0.738, 0.03], [6.041, 3.294, 8.257], [8.785, 5.66, 8.627], [8.27, 7.082, 3.173], [0.977, 2.689, 1.309], [6.553, 4.517, 6.181], [0.56, 3.41, 7.717]], "C": [[4.453, 1.327, 7.585], [2.775, 0.303, 2.697], [1.325, 7.549, 8.842], [4.687, 7.578, 7.255], [2.456, 7.003, 8.221], [2.35, 0.822, 0.003], [3.123, 0.506, 7.775], [1.732, 8.705, 0.631], [3.266, 7.926, 7.509], [1.896, 8.428, 2.032], [5.131, 6.154, 7.138], [4.339, 5.218, 7.773], [7.643, 4.925, 4.261], [5.009, 8.356, 5.921], [5.886, 1.966, 4.108], [5.731, 7.633, 2.14], [5.45, 8.135, 8.666], [2.838, 1.672, 2.253], [3.566, 8.588, 3.822], [3.728, 0.314, 5.262], [2.414, 2.039, 0.797], [4.868, 4.812, 1.585]], "N": [[0.573, 6.247, 2.818], [0.946, 6.772, 6.012], [6.123, 1.645, 5.415], [3.739, 3.124, 5.899], [0.346, 1.933, 2.579], [1.536, 3.862, 2.37], [4.993, 7.408, 0.944], [6.301, 5.924, 6.459], [1.143, 2.584, 6.735], [4.613, 3.814, 8.128], [8.418, 1.731, 5.015], [7.618, 6.261, 4.292], [2.441, 4.576, 0.242], [4.074, 3.715, 1.703], [4.204, 5.125, 4.29], [8.253, 0.377, 0.944], [0.394, 4.861, 7.543], [5.627, 7.713, 4.833], [7.731, 8.199, 5.899], [8.405, 8.602, 3.447], [6.518, 4.289, 4.749], [2.028, 2.232, 4.613], [0.108, 7.032, 0.042], [8.494, 4.118, 3.657], [7.181, 7.1, 1.872], [7.842, 5.027, 0.612], [6.612, 2.893, 0.582], [4.627, 2.174, 3.763], [6.816, 2.152, 3.1], [6.841, 3.399, 7.019], [2.071, 4.701, 5.644], [6.873, 7.898, 8.379], [7.728, 1.126, 7.479], [2.691, 7.324, 4.127], [1.207, 0.06, 5.875], [8.946, 2.794, 0.069], [5.114, 1.291, 1.394], [5.944, 4.935, 2.405], [3.015, 6.048, 2.19]]}}, "structure_relaxed_by_dft": {"cubic_cell_side_angstrom": 8.949, "positions_angstrom": {"B": [[7.326, 2.061, 6.265], [0.582, 4.835, 2.931], [7.047, 5.589, 1.675], [0.268, 8.047, 6.088], [2.573, 8.881, 6.228], [3.409, 5.991, 3.642], [8.096, 0.275, 4.696], [2.945, 5.579, 8.192], [8.228, 2.554, 3.581], [4.134, 2.689, 7.208], [8.247, 1.374, 8.801], [1.834, 7.011, 2.629], [7.34, 8.732, 7.267], [2.406, 4.808, 1.548], [1.101, 5.507, 6.413], [4.426, 6.235, 1.49], [0.878, 1.656, 5.641], [2.008, 3.342, 5.738], [4.295, 2.212, 2.298], [7.786, 7.878, 0.61], [2.136, 7.437, 5.41], [3.574, 1.991, 4.853], [3.378, 3.418, 0.352], [1.754, 2.366, 3.139], [6.83, 7.021, 5.354], [8.752, 0.571, 2.3], [7.808, 3.595, 0.456], [3.6, 4.63, 5.704], [5.111, 7.992, 3.477], [6.287, 1.989, 1.683], [5.128, 0.896, 6.189], [5.548, 4.701, 3.896], [5.026, 0.692, 0.004], [6.001, 3.309, 8.28], [8.734, 5.679, 8.635], [8.297, 7.095, 3.209], [1.0, 2.704, 1.268], [6.575, 4.552, 6.247], [0.518, 3.47, 7.695]], "C": [[4.425, 1.267, 7.596], [2.781, 0.295, 2.692], [1.333, 7.527, 8.852], [4.651, 7.566, 7.174], [2.41, 6.964, 8.157], [2.332, 0.798, 8.914], [3.13, 0.431, 7.733], [1.725, 8.707, 0.619], [3.247, 7.908, 7.506], [1.893, 8.446, 2.041], [5.111, 6.167, 7.047], [4.183, 5.102, 7.369], [7.674, 4.956, 4.296], [4.999, 8.383, 5.896], [5.895, 1.981, 4.112], [5.633, 7.438, 2.116], [5.45, 8.094, 8.608], [2.863, 1.676, 2.227], [3.593, 8.573, 3.798], [3.708, 0.318, 5.212], [2.427, 2.051, 0.753], [4.935, 4.737, 1.702]], "N": [[0.584, 6.271, 2.831], [0.952, 6.832, 5.947], [6.118, 1.66, 5.425], [3.711, 3.081, 5.935], [0.349, 1.951, 2.566], [1.502, 3.917, 2.251], [4.937, 7.416, 0.859], [6.311, 5.988, 6.515], [1.125, 2.71, 6.698], [4.55, 3.772, 8.085], [8.412, 1.767, 5.016], [7.653, 6.283, 4.326], [2.495, 4.612, 0.151], [4.225, 3.634, 1.637], [4.241, 5.095, 4.366], [8.192, 0.389, 0.961], [0.309, 4.918, 7.52], [5.641, 7.738, 4.791], [7.742, 8.228, 5.892], [8.398, 8.615, 3.448], [6.577, 4.313, 4.833], [2.026, 2.277, 4.582], [0.097, 7.037, 0.081], [8.501, 4.142, 3.659], [7.114, 7.038, 1.87], [7.853, 4.993, 0.643], [6.597, 2.875, 0.571], [4.641, 2.201, 3.756], [6.83, 2.136, 3.107], [6.814, 3.443, 7.075], [2.079, 4.781, 5.636], [6.863, 7.867, 8.355], [7.666, 1.143, 7.487], [2.753, 7.275, 4.111], [1.12, 0.23, 6.028], [8.946, 2.789, 0.04], [5.158, 1.184, 1.387], [6.064, 4.766, 2.503], [2.988, 6.011, 2.194]]}}, "run_times": ["melt and quenches on learned NEPs in LAMMPS, and an anneal on PET-MAD-S 1.6, 6 runs (100 atoms): 4,984 to 5,766 s each on 4 vCPUs (AMD EPYC).", "r²SCAN+rVV10 relaxation in VASP, 5 runs (100 atoms): 222 to 600 s each on 16 vCPUs (AMD EPYC, Intel Xeon).", "r²SCAN response to a field in VASP, with no result: 2,303 s on 16 vCPUs (AMD EPYC).", "r²SCAN+rVV10 elastic constants in VASP, 5 runs (100 atoms): 463 to 760 s each on 16 vCPUs (AMD EPYC, Intel Xeon).", "HSE06 levels in VASP, 3 runs (100 atoms): 55 to 94 s each on 16 vCPUs (AMD EPYC).", "r²SCAN optical spectrum in VASP, 3 runs (100 atoms): 205 to 324 s each on 16 vCPUs (AMD EPYC).", "r²SCAN response to a field in VASP, 2 runs (100 atoms): 576 to 656 s each on 16 vCPUs (AMD EPYC).", "r²SCAN+rVV10 force constants in VASP, with no result: 328 s on 16 vCPUs (AMD EPYC).", "r²SCAN+rVV10 force constants in VASP (100 atoms): 476 s on 16 vCPUs (AMD EPYC)."]}